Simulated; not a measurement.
{"formula": "CaB2S4", "space_group": "Pbcn", "property": "band gap", "method": {"name": "HSE06, without phonons or spin–orbit coupling, but for the values that name the coupling", "program": "dft", "known_error": "In our tests on 150 semiconductors to which it gave 1 to 4 eV, HSE06 missed the measured gap by 0.3 eV on average, and was up to about 1 eV too narrow in ionic ones."}, "notes": ["HSE06's band edges were sought on its k-mesh, at points where the ground state's bands lie at or near their edges, and where its own levels pointed to a narrower gap. So a place that symmetry doesn't fix is usually taken from those bands, and is only rough.", "Coordinates of k are in the reciprocal axes of the conventional cell."], "values": {"band_gap_eV": 3.02, "gap_type": "direct", "valence_top_at": "near k = (0, 0, 0.33)", "conduction_bottom_at": "near k = (0, 0, 0.33)", "least_direct_gap_eV": 3.02, "band_gap_with_spin_orbit_eV": 3.02}, "structure": {"cell": {"a": 14.391, "b": 5.374, "c": 7.407}, "sites": [["Ca", "4c", 0, 0.2151, 0.25], ["B", "8d", 0.1949, 0.1617, 0.5906], ["S", "8d", 0.0791, 0.2772, 0.5975], ["S", "8d", 0.1936, 0.1796, 0.0879]], "relaxed_in": "r²SCAN", "starting_structure": "a calculated one from the Open Quantum Materials Database"}, "ground_state": {"method": "r²SCAN", "program": "dft", "energy_above_hull_meV_per_atom": 55, "band_gap_eV": 2.38, "magnetic_order": "none"}, "notes_on_the_results": {"notes": ["The valence bands are as high at the zone-boundary point k = (0, 0, 0.5), to within 0.01 eV.", "Spin–orbit coupling doesn't change the gap in r²SCAN on this structure, and so is taken not to change HSE06's.", "The remaining notes are on the crystal's structure and ground state.", "Another structure of this formula, one built by analogy with a form of CaGa₂S₄, in space group Cccm, lies 55 meV per atom below the crystal."]}, "run_times": {"this_property": ["HSE06 single point with band energies (28 atoms, 30 k-points, bands at 7 k-points): 22 s on 32 vCPUs (AMD EPYC).", "r²SCAN+SOC single point with band energies (28 atoms, 24 k-points, with a search for the band edges over many further k-points): 15 s on 16 vCPUs (AMD EPYC).", "Together these used 16 vCPU-minutes.", "Of these, the runs added for a study of the band edges with spin–orbit coupling (methods run: r²SCAN+SOC) used 4.0 vCPU-minutes.", "A calculation may also rest on runs that weren't added for it."]}}